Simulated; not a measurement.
{"fragment": "SiH3SiH2", "formula": "Si2H5", "covered_by": "Cl*, 8 in the cell, or 7.8 a nm²", "face": "Ir(111)", "about": "Part of a network of reactions for the thermal atomic layer deposition of Ir on itself. The slab was cut from the crystal at rev-vdW-DF2's lattice (a = 3.859 Å), and is 11.1 Å thick, with its lowest 67% of atoms held. In rev-vdW-DF2's tests of this slab with Cl, CO and an adatom, a finer k-mesh than the energies' moved an energy of adsorption by up to 0.02 eV (1.0%), a wider cell (where the site was the same) by 0.05 eV (2.3%), and more held layers by 0.06 eV (2.9%), where the percentages are of those energies' mean size.", "method": "Plane-wave PAW DFT in our DFT code. rev-vdW-DF2 made the structures and vibrations, from starts that learned potentials proposed, and r²SCAN+rVV10, optB88-vdW and RPBE are single points on those structures. optB88-vdW is close kin to rev-vdW-DF2, so their agreement shows little. RPBE has no dispersion, so it binds large fragments too weakly, to the slab and to each other. A star marks what is adsorbed. Energies are electronic, with no zero-point energy unless they say so. PET-MAD ran with D3 dispersion. The slab is Ir96, with its lowest 64 atoms held, in a cell of 1.03 nm² by 27.5 Å, with a dipole correction. Its k-mesh is 2×2 shifted for structures and 3×3 shifted for energies, which are extrapolated from a Gaussian smearing of 0.2 eV. Each energy had a search for lower electronic states. rev-vdW-DF2's also tested for a magnet, and the other methods have spin only where it found one. In a bond or a structure the slab's atoms are marked (s) and the layer's (l), and z is from the slab's highest atom under the layer alone. Atoms count as bonded within 1.22 times the sum of their covalent radii plus 0.1 Å, and hollows of different stacking aren't told apart. Wavenumbers are with the slab held still, so by the reduced mass the stretch of a bond to one of its atoms is too low, by up to about half where that atom is much the lighter. The layer is held still too, so the stretch of a heavy atom's bond to one of its light atoms can be several times too low. The layer's copies are spectators, and whatever the equation names is added to them. Every structure has that same count, which stay whole on the slab but are arranged anew, and its energy is taken against the layer alone, as its own search arranged it, which needn't be the lowest way. What is added can squeeze the spectators into the rest of a small cell, which can cost more than on a wide face at this coverage. Only a metal atom that is added, bare or in a complex, may bond to spectators, and not if one of its ligands is their like. Any other bond to one counts as another species, and so as another step. Whether such a layer would form, or last at a process's temperature, isn't tested here.", "the_layer_alone_in_rev-vdW-DF2": {"copies_by_their_bonds": {"Cl to 1 Ir": 4, "Cl to 3 Ir": 4}}, "known_errors": ["Against 9 binding energies of H, O and small molecules on Ru, Rh and Ir, derived from measurements, the mean absolute error was 0.33 eV (29% of the mean size) in rev-vdW-DF2, 0.49 (43%) in r²SCAN+rVV10, 0.33 (29%) in optB88-vdW and 0.29 (25%) in RPBE. In rev-vdW-DF2, all of them were too strong. RPBE's error is mostly that of NH₃ and two alkanes, which it binds too weakly or not at all. In rev-vdW-DF2, 7 differences between them of over 0.2 eV (0.61 on average) were 25% off, and 100% had the right sign. So rev-vdW-DF2 missed our pass mark (0.2 eV and 25%, with differences under 50% off and 85% right in sign). Trends between faces are barely tested. No measured case had a halogen, a precursor or a large ligand, or was on Mo or a compound.", "That check is of clean faces. Among spectators only two values were checked, water's binding among O on Ru and CO's barrier to burning among O on Rh (with 0.44 of a layer, against the measured 0.5), and the mean absolute error was 0.18 eV (20% of the mean size) in rev-vdW-DF2, 0.33 (37%) in r²SCAN+rVV10, 0.18 (21%) in optB88-vdW and 0.27 (30%) in RPBE. These are too few for a pass.", "A lower arrangement may exist. A fragment that is no step's reactant has seldom had such a start.", "Of 161 random states and tops on covered faces, a search twice as long from another seed found one lower by over 0.1 eV for 29 (18%), by 1.12 eV at most, and only a higher one for 25. It found one for 1 of the 2 that had none.", "In 14 random cases with no spin in the narrower cells, VASP's r²SCAN+rVV10 gave the saddles' heights over their two ends within 0.008 eV of this program's on average (1.0% of their mean size), and 0.04 eV at worst."], "search": "The learned potential PET-MAD relaxed 56 starts, and then 32 changes to the lowest. Some were set aside, as it bonded to a spectator (28 starts); a spectator rose out of contact with the slab (6 starts); it broke up (5 starts). Another learned potential relaxed the lowest again. DFT relaxed 2 of the proposed structures.", "reaction": "2 SiH4(g) → SiH3SiH2* + 1.5 H2(g)", "its_energy_eV": {"covered": {"rev-vdW-DF2": -2.26, "r²SCAN+rVV10": -2.59, "optB88-vdW": -1.97, "RPBE": -0.52, "range": "2.07 eV, 113% of their mean size (0.62 eV without RPBE)", "signs": "agree"}}, "in_rev-vdW-DF2": {"bonded": "Si to 2 Ir; Si to 3 Ir; H to 1 Ir (×2)", "bonds_to_the_slab_Å": {"Si1–Ir(s)": [2.35, 2.38], "Si4–Ir(s)": [2.33, 2.35, 2.37], "H5–Ir(s)": [1.63], "H6–Ir(s)": [1.63]}, "own_bonds_Å": {"Si1–H2": 1.49, "Si1–H3": 1.5, "Si1–Si4": 2.89, "Si4–H7": 1.48}, "bader_charge_e": 2.19, "bader_charges_e": {"Si1": 2.16, "H2": -0.61, "H3": -0.63, "Si4": 1.98, "H5": -0.06, "H6": -0.07, "H7": -0.58}, "work_function_eV": {"the_layer_alone": 6.01, "with_it": 5.67}, "wavenumbers_cm-1": "104 202 232 284 363 389 430 469 474 515 527 562 627 638 655 932 1975 1983 2102 2179 2203", "to_the_nearest_spectators_Å": ["H6–Cl(l) 2.34", "H5–Cl(l) 2.37", "Si1–Cl(l) 3.01"], "structure_Å": "Si1 0.00 0.00 2.05; H2 1.04 -0.51 2.98; H3 -1.07 0.67 2.87; Si4 -2.06 -2.01 1.74; H5 -2.07 -3.96 1.59; H6 -3.76 -1.04 1.60; H7 -2.12 -2.00 3.22; Ir(s) -0.66 -1.11 0.08; Ir(s) 0.69 1.22 0.12; Ir(s) -2.04 -3.55 0.01; Ir(s) -3.42 -1.14 0.01; Cl(l) -4.29 1.13 2.31; Cl(l) -0.81 -5.83 2.33; Cl(l) 1.08 2.81 1.98"}, "notes": ["On the clean face it relaxed to 2 SiH* + 3 H*."], "run_times": ["a search for a fragment's layers with the learned potential PET-MAD (112 atoms): 2,053 s on 16 vCPUs (AMD EPYC).", "anneals by molecular dynamics, and relaxations with a learned potential, and not DFT (104 atoms): 101 s on one shared H100.", "relaxations with a learned potential, and not DFT, 2 runs (104 to 111 atoms): 1 s each on one shared H100.", "rev-vdW-DF2 relaxation of a slab in our DFT code, 7 runs (104 to 111 atoms): 65 to 859 s each on 16 vCPUs (AMD EPYC, Intel Xeon).", "rev-vdW-DF2 single point on a slab in our DFT code, with a search for lower electronic states, 3 runs (104 to 111 atoms): 75 to 733 s each on 16 vCPUs (AMD EPYC).", "a search for a fragment's poses with the learned potential PET-MAD (103 atoms): 191 s on 16 vCPUs (AMD EPYC).", "a search for a fragment's poses among spectators with the learned potential PET-MAD (111 atoms): 728 s on 16 vCPUs (Intel Xeon).", "r²SCAN+rVV10 single point on a slab in our DFT code, with a search for lower electronic states, 2 runs (104 to 111 atoms): 242 to 725 s each on 16 vCPUs (AMD EPYC, Intel Xeon).", "optB88-vdW single point on a slab in our DFT code, with a search for lower electronic states, 2 runs (104 to 111 atoms): 56 to 111 s each on 16 vCPUs (AMD EPYC, Intel Xeon).", "RPBE single point on a slab in our DFT code, with a search for lower electronic states, 2 runs (104 to 111 atoms): 60 to 68 s each on 16 vCPUs (AMD EPYC).", "rev-vdW-DF2 force constants of an adsorbate by finite differences in our DFT code, 2 runs (111 atoms): 809 to 1,797 s each on 16 vCPUs (Intel Xeon)."]}